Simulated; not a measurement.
{"formula": "Sc5Mg4Al", "space_group": "P4/mmm", "property": "relaxed structure and formation energy", "method": {"name": "r²SCAN", "program": "dft", "known_error": "On alloys and other crystals with few anions or none in our tests, it missed measured formation enthalpies by 0.05 eV per atom and volumes by 1.5% on average. Its competing phases and elements may have used any of our builds. Put on one zero, their energies agreed within 0.13 meV per atom in nine of ten, but about one magnetic run in fifty ended in another state."}, "notes": ["A learned potential took the relaxation's first steps, and DFT finished it. No distortion of lower symmetry was looked for, except any that an order of spins or orbitals brings, so the crystal may be unstable against one.", "The hull is built from a list of measured and predicted phases of these elements, in the same method. Most of those were relaxed by a learned potential and then loosely by DFT, which in a few left the potential's cell as it was.", "In our tests the cohesive energies of 22 transition metals missed by 0.4 eV per atom on average, and a compound carries its elements' errors in proportion.", "The states at the Fermi level are averaged over about 0.1 eV.", "A label such as Sc1 counts that element's sites, in the structure's order.", "The formation energy is relative to hcp Sc (ferromagnetic in r²SCAN, unlike the real metal; the moments lower that metal by about 40 meV per Sc atom), hcp Mg and fcc Al.", "Our list of phases has no other structure of this formula, so none was compared."], "caution": "Some of these results are doubtful; see the notes after them.", "structure": {"cell": {"a": 3.522, "c": 18.05}, "sites": [["Sc", "1a", 0, 0, 0], ["Sc", "2g", 0, 0, 0.2059], ["Sc", "2g", 0, 0, 0.4099], ["Mg", "2h", 0.5, 0.5, 0.103], ["Mg", "2h", 0.5, 0.5, 0.3075], ["Al", "1d", 0.5, 0.5, 0.5]], "relaxed_in": "r²SCAN", "before_relaxation": {"source": "a calculated one from the Alexandria database", "space_group": "P4/mmm", "cell": {"a": 3.532, "c": 17.935}, "sites": [["Sc", "1a", 0, 0, 0], ["Sc", "2g", 0, 0, 0.2056], ["Sc", "2g", 0, 0, 0.4093], ["Mg", "2h", 0.5, 0.5, 0.1031], ["Mg", "2h", 0.5, 0.5, 0.3069], ["Al", "1d", 0.5, 0.5, 0.5]]}}, "values": {"formation_energy_eV_per_atom": -0.131, "energy_above_hull_meV_per_atom": 12, "cohesive_energy_eV_per_atom": 3.19, "band_gap_eV": 0.0, "states_at_fermi_level_per_eV_per_atom": 0.8, "unenhanced_sommerfeld_coefficient_mJ_per_K2_per_mol_of_atoms": 1.87, "density_g_per_cm3": 2.59, "volume_Å3_per_atom": 22.39, "magnetic_order": "ferrimagnetic", "kind_of_order_is_decided_in_this_method": false, "net_moment_μB_per_formula_unit": 0.37, "dimensions_of_bonding": 3, "is_polar": false, "nearest_neighbours_Å": {"Sc–Al": 2.97, "Sc–Mg": 3.09}, "neighbours": {"Sc1": "8 Mg at 3.11 Å and 4 Sc at 3.52 Å", "Sc2": "8 Mg (4 at 3.09 and 4 at 3.11 Å) and 6 Sc (4 at 3.52, 1 at 3.68 and 1 at 3.72 Å)", "Sc3": "4 Al at 2.97 Å, 4 Mg at 3.10 Å and 6 Sc (1 at 3.25, 4 at 3.52 and 1 at 3.68 Å)", "Mg1": "8 Sc at 3.11 Å and 4 Mg at 3.52 Å", "Mg2": "8 Sc (4 at 3.09 and 4 at 3.10 Å), 1 Al at 3.47 Å and 4 Mg at 3.52 Å", "Al": "8 Sc at 2.97 Å and 2 Mg at 3.47 Å"}, "shortest_distances_of_other_pairs_Å": {"Al–Al": 3.52}, "lowest_mixture_of_other_formulas": [{"formula": "ScMg", "space_group": "Pm-3m", "share_of_atoms": 0.6, "formation_energy_eV_per_atom": -0.039, "structure_is_from": "the Materials Project"}, {"formula": "Sc2MgAl", "space_group": "Fm-3m", "share_of_atoms": 0.4, "formation_energy_eV_per_atom": -0.3, "structure_is_from": "the Materials Project"}], "energy_above_that_mixture_meV_per_atom": 12}, "notes_on_the_results": {"notes": ["The relaxed crystal is itself among the listed phases, one from Alexandria.", "The magnetic order is undecided, since the lowest states are too close to rank with confidence. DFT often gives a metal weak moments that the real one lacks, so this one's may not be real."]}, "run_times": {"relaxation_and_ground_state": ["The learned potential PET-MAD, first guess at the structure, which DFT may not use (10 atoms): 13 s on 4 vCPUs (AMD EPYC).", "r²SCAN single point, 10 runs: from 8 s (10 atoms, 144 k-points, light settings) to 44 s (20 atoms, 72 k-points, spin-polarised, light settings) on 4 vCPUs (AMD EPYC), summing to 3.7 min.", "r²SCAN single point, 11 runs (spin-polarised): from 15 s (20 atoms, 81 k-points, light settings) to 59 s (20 atoms, 72 k-points, light settings) on 16 vCPUs (AMD EPYC), summing to 5.8 min.", "r²SCAN relaxation (10 atoms, 256 k-points, spin-polarised, 4 steps): 21 s on 16 vCPUs (AMD EPYC).", "r²SCAN single point with band energies (10 atoms, 392 k-points, bands at 130 k-points, spin-polarised): 19 s on 16 vCPUs (AMD EPYC).", "Together these used 2.0 vCPU-hours."]}}